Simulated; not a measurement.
{"formula": "Sr3Mn2O6", "space_group": "I4/mmm", "property": "lattice thermal conductivity", "of": {"temperature_K": 600}, "method": {"name": "the phonons' Boltzmann equation with three-phonon, four-phonon and isotope scattering but none by spins, and wave-like tunnelling between branches, on forces from r²SCAN+U", "program": "The DFT code, phono3py 4.13 and FourPhonon 1.3, with our own scripts for the force constants", "known_error": "In our test of r²SCAN near 300 K on 7 crystals with such strongly damped phonons, it was typically a factor of 1.4 from the measured value, and mostly too low. None of those was a metal or a magnet, or held hydrogen."}, "notes": ["The crystal is taken as perfectly ordered, and any mixing of its elements on one kind of site, as in a solid solution, would usually lower the conductivity, and greatly if their masses differ widely.", "The conductivity is a mean over directions, for the perfect lattice as it is at 0 K, whether or not that survives to this temperature.", "The force constants were fitted to the forces in 42 randomly displaced supercells, with Born charges found by perturbation theory with PBEsol+U, on the crystal as relaxed in that, with a U of 3.9 eV on Mn.", "The strongest bonds set the cubic forces' share, which says little of a loosely held atom.", "The carriers' medians are weighted by the heat that each mode carries, and that of the free path needn't be the product of the other two. These medians follow whichever modes still carry the heat, so more scattering can raise them.", "Branches are counted from the lowest at each wavevector.", "The phonons' mesh has 726 wavevectors, and a listed mode's share of the heat is that of all its equivalent wavevectors together. The modes nearest Γ also stand for the longer waves that the mesh misses, so their shares, and those of the lowest frequencies, depend on the mesh.", "Tunnelling between branches is in the conductivity, and is left out of the shares of the heat and of the medians.", "An element's sites are numbered in the order in which the structure lists them.", "The heat capacity and the diffusivity too are the vibrations' alone.", "Wavevectors q are in the reciprocal axes of the conventional cell.", "The remaining notes are on the crystal's structure and ground state.", "In our tests on oxides, the gap in r²SCAN with a U missed measured ones by 0.5 eV on average, and was about as often too wide as too narrow.", "r²SCAN+U can choose the wrong magnetic order, or give one to a crystal that really has none."], "caution": "Some of these results are doubtful; see the notes after them.", "values": {"conductivity_W_per_m_K": 3.0, "conductivity_by_axis_W_per_m_K": {"a": 3.4, "b": 3.4, "c": 2.2}, "isotopically_pure_conductivity_W_per_m_K": 3.0, "conductivity_in_100_nm_grains_W_per_m_K": 2.5, "conductivity_by_axis_within_one_100_nm_grain_W_per_m_K": {"a": 3.0, "b": 3.0, "c": 1.7}, "frequency_below_which_heat_is_carried_in_100_nm_grains_cm-1": {"50%": 96, "90%": 358}, "percent_of_heat_by_the_lowest_three_branches_in_100_nm_grains": 52, "lattice_thermal_diffusivity_mm2_per_s": 1.0, "isochoric_heat_capacity_MJ_per_m3_K": 2.92, "heat_carriers": {"median_free_path_nm": 9.0, "median_speed_km_per_s": 3.4, "median_lifetime_ps": 2.8, "percent_of_heat_capacity_that_carries_half_the_heat": 0.98}, "frequency_below_which_heat_is_carried_cm-1": {"50%": 77, "90%": 328}, "percent_of_heat_by_frequency_cm-1": {"0 to 50": 27, "50 to 100": 34, "100 to 150": 11, "150 to 200": 5, "200 to 250": 5, "250 to 300": 6, "300 to 350": 3, "350 to 400": 2, "400 to 450": 1, "450 to 500": 1, "over 500": 4}, "percent_of_heat_by_branch": {"1": 22, "2": 19, "3": 19, "4": 3, "5": 4, "6": 1, "7 to 33": 32}, "modes_that_carry_the_most_heat": [{"branch": 3, "at": "q = (1/11, 0, 1/3)", "equivalent_wavevectors": 8, "frequency_cm-1": 62, "speed_km_per_s": 6.1, "lifetime_ps": 6.8, "percent_of_heat": 5.2}, {"branch": 3, "at": "q = (1/11, 0, 0)", "equivalent_wavevectors": 4, "frequency_cm-1": 53, "speed_km_per_s": 6.3, "lifetime_ps": 8.4, "percent_of_heat": 4.3}, {"branch": 1, "at": "q = (1/11, 0, 0)", "equivalent_wavevectors": 4, "frequency_cm-1": 28, "speed_km_per_s": 3.6, "lifetime_ps": 19, "percent_of_heat": 3.3}, {"branch": 3, "at": "q = (0, 0, 1/3)", "equivalent_wavevectors": 2, "frequency_cm-1": 33, "speed_km_per_s": 6.1, "lifetime_ps": 22, "percent_of_heat": 3.1}, {"branch": 1, "at": "q = (1/11, 0, 1/3)", "equivalent_wavevectors": 8, "frequency_cm-1": 36, "speed_km_per_s": 3.5, "lifetime_ps": 11, "percent_of_heat": 2.9}, {"branch": 2, "at": "q = (1/11, 0, 1/3)", "equivalent_wavevectors": 8, "frequency_cm-1": 40, "speed_km_per_s": 4.0, "lifetime_ps": 8.4, "percent_of_heat": 2.8}, {"branch": 2, "at": "q = (1/11, 0, 0)", "equivalent_wavevectors": 4, "frequency_cm-1": 35, "speed_km_per_s": 4.2, "lifetime_ps": 9.8, "percent_of_heat": 2.3}, {"branch": 1, "at": "q = (0, 0, 1/3)", "equivalent_wavevectors": 2, "frequency_cm-1": 19, "speed_km_per_s": 3.5, "lifetime_ps": 45, "percent_of_heat": 2.1}], "heat_capacity_weighted_anharmonic_linewidth_percent_of_frequency": 5.1, "cubic_forces_at_classical_thermal_displacements_percent_of_harmonic": 21, "four_phonon_percent_of_heat_carrying_phonons_scattering": 13, "tunnelling_percent_of_conductivity": 17}, "structure": {"cell": {"a": 3.807, "c": 20.427}, "sites": [["Sr", "2a", 0, 0, 0], ["Sr", "4e", 0, 0, 0.1843], ["Mn", "4e", 0, 0, 0.4029], ["O", "4e", 0, 0, 0.3045], ["O", "8g", 0, 0.5, 0.0839]], "relaxed_in": "r²SCAN+U (U = 1.7 eV on Mn)", "starting_structure": "a calculated one from the Alexandria database"}, "ground_state": {"method": "r²SCAN+U", "program": "dft", "energy_above_hull_meV_per_atom": 27, "magnetic_order": "antiferromagnetic"}, "notes_on_the_results": {"notes": ["The forces are those of the antiferromagnetic state that was calculated, at 0 K. Its spins or orbitals then have less symmetry than the crystal, so the fit averages the force constants over their domains, and misses the harmonic forces by 1.3%. Heat that the spins carry is left out, and so is their scattering of phonons. That scattering would lower the lattice's part, above all where the spins are disordered. In our test at 300 K, MnF₂, MnO and MnTe, and NiO and Fe₂O₃ with a U, came out at 0.7 to 1.4 times their measured conductivities, but Cr₂O₃ at 3.4 times.", "The conductivity would be 14% higher without four-phonon scattering, and unchanged in the relaxation-time approximation.", "Our own correction for the longest sound waves, which phono3py's mesh samples poorly, gives 10% of the conductivity.", "The grains' walls are taken to scatter every phonon. The conductivity in grains includes 0.52 W/(m K) of tunnelling, which was calculated again with the walls' scattering added to the modes' widths. The values by axis within one grain include tunnelling.", "Tunnelling isn't calculated again for the mean values without four-phonon scattering and with one isotope of each element, but is held at 0.52 W/(m K).", "By the fitted force constants, the lowest optical mode at Γ is 95 cm⁻¹, moving the atoms mostly perpendicular to c, with 72% of its kinetic energy on Sr (72% on Sr2) and 19% on Mn; and the lowest mode of the waves that double the cell, at the zone-boundary point q = (0, 0, 1), is 55 cm⁻¹, moving the atoms mostly perpendicular to c, with 52% of its kinetic energy on Sr (33% on Sr1 and 20% on Sr2), 27% on Mn and 21% on O (18% on O2). A mode can be low because its atoms are heavy, so these shares needn't show which atom is held most loosely.", "At 600 K its phonons are strongly damped. Heat then also shifts their frequencies, which is left out, and can change the value by a third or more.", "A separate calculation of its harmonic spectrum, by frozen waves, found no imaginary mode at its own wavevectors.", "The remaining notes are on the crystal's structure and ground state.", "Another structure of this formula, one built by analogy with a form of Sr₃Co₂O₆, in space group R-3c, lies 23 meV per atom below the crystal.", "In rougher runs, whose k-points may differ, another magnetic order lies only 1.7 meV per Mn above the one that is given, and has a gap in r²SCAN+U that is about 0.8 eV narrower."]}, "run_times": {"this_property": ["Drawing of randomly displaced supercells: 1 s on 4 vCPUs (AMD EPYC).", "r²SCAN+U single point, 46 runs (spin-polarised): from 28 s (66 atoms, 12 k-points) to 4.0 min (110 atoms, 2×2×2 k-mesh) on 16 vCPUs, summing to 84 min.", "PBEsol+U single point, 4 runs (22 atoms, spin-polarised): from 12 s (36 k-points) to 17 s (24 k-points, light settings) on 4 vCPUs (Intel Xeon), summing to 59 s.", "PBEsol+U single point (22 atoms, 128 k-points, spin-polarised): 14 s on 16 vCPUs (Intel Xeon).", "PBEsol+U search for the lowest filling of the orbitals, 2 runs (22 atoms, 15 k-points, spin-polarised, light settings): 12 to 15 s each on 4 vCPUs (Intel Xeon).", "PBEsol+U relaxation (22 atoms, 36 k-points, spin-polarised, 7 steps): 14 s on 16 vCPUs (Intel Xeon).", "PBEsol+U single point with band energies, 2 runs (22 atoms, 128 k-points, spin-polarised): 20 s (bands at 21 k-points) and 33 s (bands at 64 k-points) on 16 vCPUs (Intel Xeon).", "PBEsol+U DFPT permittivity and Born charges with their ground state (22 atoms, 72 k-points, further k-points of its own for the field's response, spin-polarised): 2.6 min on 16 vCPUs (Intel Xeon).", "phono3py and FourPhonon, phonon Boltzmann transport with three-phonon scattering and randomly sampled four-phonon processes, after a fit of force constants to given forces (11 atoms, 726 three-phonon q-points): 3.5 min on 16 vCPUs (AMD EPYC).", "Together these used 25 vCPU-hours."]}}